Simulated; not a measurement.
{"property": "binding of a point defect to a dislocation", "host": "InP", "host_structure": "zinc-blende", "dislocation": "perfect 60° dislocation", "burgers_vector": "1/2⟨110⟩, 4.18 Å long", "line": "⟨110⟩", "glide_plane": "{111}", "core": "In core", "form": "glide set, with a 5/7 ring and a single period (rings as seen along the line)", "defect": "Al in place of In", "series": ["Substitutes for In, and its vacancy, at the perfect 60° dislocation (In core) in InP, by defect", "Al in place of In at the dislocations of InP, by dislocation"], "definition": "The defect's energy in the perfect crystal less that at its best place found at the core, each over the same cell without it, so that a positive value means attraction. The defect is defined by the atoms added and removed, and may take any shape. The main value has the Fermi level at the middle of each method's own gap, and on each side the charge that HSE06 makes stable there, among those found. The cores' own bands keep their filling.", "cell": "A periodic cell of 576 atoms, 16.7 Å long along the line, has two straight dislocations of opposite sign. Each lies 20 Å from the nearest other, and the cell was strained to cancel its mean stress, except along the line. They were begun undissociated, and the cell is too small for widely split partials. The two cores are chemically unlike, and can carry opposite charges, which shifts each one's electrostatic potential. One dislocation takes the defect.", "method": "Plane-wave PAW DFT in our DFT code, at 0 K, with no vibrations or spin–orbit coupling. Every run has a cutoff of 330 eV (the middle of its fade, and below the program's default for many elements) and Gaussian smearing of 0.01 eV. r²SCAN relaxed the structures, at its own lattice. The values in HSE06 and a dielectric-dependent r²SCAN hybrid (10.3% exact exchange, which is 1/ε∞ in r²SCAN) are single points on those. Each supercell's energy follows our DFT code's search for lower electronic states, magnetic ones included. The reference is a perfect supercell of 576 atoms with the same length along the line. Forces are under 0.02 eV/Å, at the k-point (¼, ¼, ¼). Charged cells have Kumagai and Oba's correction, with r²SCAN's static permittivity (a mean of 12.7), and the two cells are aligned by the potential at the atoms farthest from the cores. A charge counts only where our own test finds its carriers bound to the defect, and not spread through the cell or along a core. A carrier that only a hybrid's own relaxation would trap is missed.", "search": "At the core the learned potential PET-MAD made 56 relaxations, from unlike sites and from random leaps. At each charge of the main search another learned potential relaxed 35 starts. DFT relaxed 23 structures: the lowest of those and some sites picked for their strain or bonding, and at other charges its own lowest and some with a bond opened. The perfect crystal was searched likewise, with 3 in DFT.", "known_errors": "This kind of calculation missed its small check against measurements. In Si, r²SCAN binds neutral O 44% and neutral B 90% more strongly than measured, and neutral Au 53% more weakly, though measurements average over sites. A weaker check of sites, mostly against images of nitride alloys, passed with 9 of 10: in eight cases in GaN, AlN and diamond (four from one experiment) r²SCAN puts the solute on the observed side of the core, as its size alone would, and in GaN it picks the dislocation that gathers more Al, but not the one that gathers more Mg. Binding energies in other hosts, and the charge levels, are unchecked. In 15 repeats, a cell with 1.8 times the atoms changed r²SCAN's binding by 0.025 eV (3%) on average, and by up to 0.08 eV (20%) for a charged dopant in GaAs. In 5, a longer line changed it by 0.016 eV (1%) on average. In 29 random cases, two searches from different seeds, one twice as wide and neither with exchanges of atoms, gave main values within 0.05 eV in 25. For a vacancy and an interstitial in SiC they differed by 0.6 and 0.7 eV (19 and 66%). In 6 cases the energy at some charge differed by over 0.1 eV, so the other charges and the levels are less sure. On 67 bindings in 14 semiconductors, r²SCAN in VASP differed by 0.024 eV (2%) on average, and at most by 0.18 eV (43%), for Cu in InP. That leaves out five in which VASP ended in another spin state, and those in which it gave no value. In 58 tests of r²SCAN, PBEsol and RPBE on small cells, these settings gave forces within 0.5% of those at 600 eV with the default cores.", "charge": {"at_the_core": 0, "in_the_perfect_crystal": 0}, "binding_energy_eV": {"r²SCAN": 0.27, "HSE06": 0.28, "dielectric-dependent r²SCAN hybrid": 0.28}, "agreement": "All find attraction. They span 0.01 eV, or 4% of their mean size.", "by_charge": {"+2": {"r²SCAN at the core": "leaves holes in a band", "r²SCAN in the perfect crystal": "leaves holes in a band"}, "0": {"r²SCAN at the core": "4 P at 2.35–2.40 Å, 0.0 μB", "r²SCAN in the perfect crystal": "4 P at 2.40 Å, 0.0 μB", "binding_eV": {"r²SCAN": 0.27, "HSE06": 0.28}}, "−1": {"r²SCAN at the core": "4 P at 2.35–2.36 Å, 1.0 μB, but not stable while the clean core is neutral, so the core itself may hold these carriers", "r²SCAN in the perfect crystal": "not calculated"}, "−2": {"r²SCAN at the core": "4 P at 2.34–2.36 Å, 0.0 μB, but not stable while the clean core is neutral, so the core itself may hold these carriers", "r²SCAN in the perfect crystal": "leaves electrons in a band"}}, "charge_levels": {"about": "Transitions between the charges that count, in eV above the perfect crystal's valence edge, so with no shallow, hydrogen-like ones. HSE06 has only the charges that r²SCAN makes stable, or nearly so, in or near its gap, at the core or in the crystal. The core's are given only within the window in which the clean core stays neutral, as judged by the clean array's bands and by opening or forming a bond to trap two carriers, with like trials of one.", "r²SCAN": {"crystal's_gap": 1.03, "in_the_perfect_crystal": "none found", "window": [0.22, 0.89], "at_the_core": "none found", "binding_eV_with_the_Fermi_level_at_the_window's_ends": [0.27, 0.27]}, "HSE06": {"crystal's_gap": 1.36, "in_the_perfect_crystal": "none found", "window": [0.24, 1.2], "at_the_core": "none found", "binding_eV_with_the_Fermi_level_at_the_window's_ends": [0.28, 0.28]}}, "by_place": {"about": "r²SCAN's binding at each unlike place that it relaxed, with the charge 0 there and in the perfect crystal.", "columns": ["x from the core's middle (Å)", "y", "the clean site's volume (% over the crystal's)", "nearest atoms", "binding (eV)"], "rows": [[2.0, 4.3, -5.2, "4 P at 2.35–2.40 Å", 0.27], [-1.6, 4.3, -5.5, "4 P at 2.35–2.39 Å", 0.25], [-9.7, -9.6, 0.0, "4 P at 2.40–2.41 Å", 0.0, "between the dislocations"], [-3.4, 0.7, -2.0, "4 P at 2.34–2.48 Å", 0.0], [2.7, 1.0, 2.7, "3 P + 1 In at 2.35–2.67 Å", -0.07], [-0.1, 1.2, 22.7, "2 P + 1 In at 2.30–2.66 Å", -0.5], [-1.6, 4.4, -5.5, "4 P at 2.35–2.37 Å", -0.8]]}, "structures_in_r²SCAN": {"about": "Of the main states. Atoms are given in Å from the guest, with z along the line, and at the core y normal to {111}. The crystal's nearest neighbours are 2.56 Å apart. A Löwdin charge depends on its basis, and suits only a comparison of the two places.", "clean_core": {"period_ang": 4.18, "in_8.35_ang_of_line": {"rings_of_3_4_5_or_7_atoms": {"5": 2, "7": 6}, "atoms_without_their_four_usual_neighbours": {"In bonded to 1 In and 2 P": 2, "In bonded to 1 In and 3 P": 2}}, "shortest_and_longest_bonds_ang": {"In–P": [2.48, 2.73], "In–In": [2.75, 2.75]}, "least_and_greatest_bond_angle_deg": [92, 144]}, "at_the_core": {"ang_from_the_core's_middle": 4.7, "side": "the extra half-plane's (compressed)", "clean_site's_Voronoi_volume_percent_over_the_crystal's": -5.2, "clean_site's_neighbours": {"P": 4}, "electron's_potential_energy_at_the_clean_site_over_the_far_atoms'_eV": 0.16, "nearest_atoms": "4 P at 2.35–2.40 Å", "ang_off_its_site": 0.03, "host_atoms_that_moved_over_0.3_bonds": 0, "Lowdin_charge_e": 0.41, "moment_added_to_the_cell_muB": 0.0, "atoms": ["Al 0.00 0.00 0.00", "P 0.01 2.35 0.04", "P 1.06 -0.83 1.93", "P -2.21 -0.81 0.10", "P 1.04 -0.83 -1.99", "In 0.62 -3.35 1.85", "In -1.99 -3.17 1.03", "In 3.48 -0.14 1.89", "In -3.48 -0.02 -1.95", "In 2.40 3.20 -0.07", "In -1.16 3.27 -2.01", "In -1.16 3.27 2.12", "In 0.60 -3.33 -2.27", "In -3.48 -0.01 2.19", "In 0.02 0.00 4.12", "In 3.46 -0.15 -2.24", "In 0.01 0.00 -4.15"]}, "in_the_perfect_crystal": {"nearest_atoms": "4 P at 2.40 Å", "ang_off_its_site": 0.0, "host_atoms_that_moved_over_0.3_bonds": 0, "Lowdin_charge_e": 0.41, "moment_added_to_the_cell_muB": 0.0, "relaxation_volume_from_the_cell's_pressure_ang3": -12.1, "atoms": ["Al 0.00 0.00 0.00", "P 0.00 2.40 0.00", "P -2.27 -0.80 0.00", "P 1.13 -0.80 1.97", "P 1.13 -0.80 -1.97", "In 3.58 0.00 2.06", "In -1.19 3.37 2.07", "In 1.19 -3.37 2.06", "In 3.57 0.00 -2.07", "In -3.58 0.00 2.07", "In -1.19 3.37 -2.07", "In 1.19 -3.37 -2.07", "In 2.38 3.37 0.00", "In -3.57 0.00 -2.07", "In -2.38 -3.37 0.00", "In 0.00 0.00 4.14", "In 0.00 0.00 -4.14"]}}, "run_times": ["r²SCAN relaxation of the host alone in the dipole's cell, with a search for lower electronic states, in our DFT code (576 atoms): 53 s on one H200.", "a search of a defect's sites and shapes, with the learned potential PET-MAD, 2 runs (576 atoms): 209 to 247 s each on 16 vCPUs (AMD EPYC, Intel Xeon).", "r²SCAN relaxation of the defect in the dipole's cell, with a search for lower electronic states, in our DFT code, 23 runs (576 atoms): 49 to 521 s each on one H100.", "relaxations with a learned potential, and not DFT, 7 runs (576 atoms): 2 to 7 s each on one shared H100.", "r²SCAN relaxation of the host after the guest has left, in the dipole's cell, with a search for lower electronic states, in our DFT code, 4 runs (576 atoms): 57 to 64 s each on one H100.", "HSE06 single point of the defect in the dipole's cell, with a search for lower electronic states, in our DFT code, 3 runs (576 atoms): 123 to 127 s each on one H100.", "HSE06 single point of the host alone in the dipole's cell, with a search for lower electronic states, in our DFT code (576 atoms): 116 s on one H100.", "r²SCAN relaxation of carriers that the clean core traps, in the dipole's cell, with a search for lower electronic states, in our DFT code, 6 runs (576 atoms): 145 to 476 s each on one H100.", "HSE06 single point of carriers that the clean core traps, in the dipole's cell, with a search for lower electronic states, in our DFT code, 3 runs (576 atoms): 125 to 128 s each on one H100.", "dielectric-dependent r²SCAN hybrid single point of the defect in the dipole's cell, with a search for lower electronic states, in our DFT code (576 atoms): 153 s on one H100.", "dielectric-dependent r²SCAN hybrid single point of the host alone in the dipole's cell, with a search for lower electronic states, in our DFT code (576 atoms): 153 s on one H100.", "r²SCAN relaxation of the host alone in the perfect supercell, with a search for lower electronic states, in our DFT code (576 atoms): 46 s on one H100.", "r²SCAN relaxation of the defect in the perfect supercell, with a search for lower electronic states, in our DFT code, 3 runs (576 atoms): 49 to 65 s each on one H100.", "HSE06 single point of the defect in the perfect supercell, with a search for lower electronic states, in our DFT code (576 atoms): 124 s on one H100.", "HSE06 single point of the host alone in the perfect supercell, with a search for lower electronic states, in our DFT code (576 atoms): 111 s on one H200.", "dielectric-dependent r²SCAN hybrid single point of the defect in the perfect supercell, with a search for lower electronic states, in our DFT code (576 atoms): 165 s on one H100.", "dielectric-dependent r²SCAN hybrid single point of the host alone in the perfect supercell, with a search for lower electronic states, in our DFT code (576 atoms): 148 s on one H200."]}